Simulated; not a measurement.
{"formula": "Sr6MgRu2O12", "space_group": "C2/m", "property": "magnetocrystalline anisotropy and orbital moments", "method": {"name": "r²SCAN with spin–orbit coupling, in the projected form, by second variation", "program": "dft", "known_error": "On insulators with first-row d³ or high-spin d⁵ ions in our tests, it missed the measured anisotropy by up to 0.35 meV per magnetic atom. On eight of those in the DFT code, second variation missed by up to 0.13 meV, which was half of that crystal's measured value, and gave the wrong sign for one with a tiny anisotropy. r²SCAN has no unique form for spins that can tilt. On 60 random magnets with small cells, in the DFT code but with older PAW data and coarser k-meshes, the spin–orbit part in its multicollinear form, which we trust less, differed from the projected form's by a median of 21%, and had the other sign for 6. In the projected form, second variation came within 10% of self-consistent runs for 56 of the 58 of those that had both."}, "notes": ["With 4d and 5d ions we have set three insulators against measurements, whose sizes are uncertain by a factor of two or three. For SrRu₂O₆ and NaOsO₃ r²SCAN gave the measured easy axis, but a smaller size, by up to about five times, or fifteen with canting left out. For (NH₄)₂ReF₆, with rubidium standing in for its ammonium, it gave about twice the size that a powder's susceptibility suggests, and the other sign.", "The anisotropy is for 0 K, and includes the dipolar energy. We haven't tested the orbital moments against measurements.", "An element's sites are numbered as they come in the structure.", "The remaining notes are on the crystal's structure and ground state.", "r²SCAN can choose the wrong magnetic order, or give one to a crystal that really has none."], "caution": "The crystal's structure or ground state is in some doubt; see the notes after the results.", "values": {"anisotropy_constant_MJ_per_m3": 0.07, "anisotropy_energy_meV_per_magnetic_atom": 0.063, "easy_axis": "[101]", "hard_axis": "[−0.01 0 1]", "direction_is_clear_of_the_known_error": false, "orbital_moments_μB": {"spins along [101]": {"Ru": -0.013, "O3": 0.005, "O4": 0.006, "O5": 0.004}, "spins along b": {"Ru": -0.013, "O3": 0.007, "O4": 0.007, "O5": 0.003}}}, "structure": {"cell": {"a": 16.541, "b": 5.516, "c": 6.903, "beta": 113.54}, "sites": [["Sr", "4i", 0.1128, 0, 0.7081], ["Sr", "4i", 0.2084, 0, 0.2913], ["Sr", "4i", 0.4512, 0, 0.7107], ["Mg", "2a", 0, 0, 0], ["Ru", "4i", 0.334, 0, 0.001], ["O", "4e", 0.25, 0.25, 0], ["O", "4i", 0.057, 0, 0.3317], ["O", "4i", 0.281, 0, 0.6839], ["O", "4i", 0.3853, 0, 0.315], ["O", "8j", 0.086, 0.2585, -0.0002]], "relaxed_in": "r²SCAN", "starting_structure": "a guess, made by putting other elements into another crystal's structure, and relaxing or resizing it with learned potentials"}, "ground_state": {"method": "r²SCAN", "program": "dft", "energy_above_hull_meV_per_atom": 0, "magnetic_order": "antiferromagnetic"}, "notes_on_the_results": {"notes": ["In the calculated order, spins are opposed in all of the Ru–Ru pairs at 3.91 Å and in all at 5.50 Å. The real crystal's pattern can be another.", "Spin–orbit coupling is added to the collinear state by second variation. In r²SCAN the spin moments within atomic spheres are Ru ±1.40, O3 ±0.08, O4 ±0.10, O5 ±0.16 μB. Without spin–orbit coupling, and on a rough k-mesh, the gap is about 1.5 eV.", "The easiest direction comes out as [101]. Spins along b cost 0.063 meV per magnetic atom more, and along [−0.01 0 1], the hardest, 0.066. The barrier between the first two is K = 0.070 MJ/m³. In our tests on insulators semilocal functionals have missed by as much as this K, so which direction is easiest is in some doubt.", "In meV per magnetic atom, the energy along b less that along [101] is made of +0.070 from spin–orbit coupling in second variation and −0.007 from the dipolar fields between the atoms (without a sample's shape). Half the change in each element's spin–orbit energy is Sr −0.011, Mg +0.000, Ru +0.073, O +0.007. That splits what two elements cause together equally between them, and would add up to the first part if second order were exact.", "Orbital moments are means over a site's atoms, projected on orthogonalised (Löwdin) atomic orbitals, in second variation, and positive where parallel to the atom's spin.", "The dipolar part is summed over the spin density of the run without spin–orbit coupling. It leaves out each atom's field on itself, taking an atom to be all the points that lie nearest to it.", "In its projected form, r²SCAN sees the spin density only along the direction that is being tested, so a tilt of the spins away from that direction has no exchange field.", "The finest k-mesh has 256 points, with a smearing of 0.05 eV. The directions are compared by their free energies at that smearing. The PAW data and the cutoff, of 594 eV, are the defaults of the DFT code.", "The remaining notes are on the crystal's structure and ground state.", "Without a U, the gap in r²SCAN of a compound with moments on an open d shell can be several times too narrow.", "The ground state leaves out spin–orbit coupling, which is strong on Ru, and can change or remove the moments, and with them the order and any gap."]}, "run_times": {"this_property": ["r²SCAN single point (21 atoms, 32 k-points, spin-polarised): 79 s on 4 vCPUs (Intel Xeon).", "NumPy and SciPy, dipolar sum over the spin density: 35 s on 4 vCPUs (Intel Xeon).", "r²SCAN single point with force-theorem magnetic anisotropy, continued from the converged state, 2 runs (21 atoms, 32 k-points, spin-polarised): 2.0 min and 5.9 min (256-point k-mesh for the non-self-consistent bands) on 4 vCPUs (Intel Xeon).", "Together these used 39 vCPU-minutes."]}}